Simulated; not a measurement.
{"stack_from_the_bottom_up": "NiSi(010) | about 10 Å of melt-quenched TaN | NiSi(010)", "subject": "The electrical resistance and the adhesion of a thin melt-quenched film between two conductors, as at the floor of a via in a chip's wiring.", "series": ["Conductors on both sides of about 10 Å of melt-quenched TaN (what changes is the conductor)", "Films of melt-quenched TaN between two crystals of NiSi(010) (what changes is the film's thickness)", "Liners between two crystals of NiSi(010) (what changes is the liner, which is one sheet, a film of about 1 nm, or a few such films)"], "method": {"structure": "Plane-wave PAW r²SCAN in our DFT code, at 0 K, with a smooth cutoff centred on 510 eV and no spin–orbit coupling. The slab has 240 atoms and 85 Å², with vacuum beyond it and a dipole correction. Its crystals share one plane lattice, at which each bulk was relaxed along the normal. Each lead's outer planes keep that bulk's spacing, and the upper ones move as one block. The rest was relaxed with 10 k-points in the plane and 0.2 eV of Gaussian smearing, without spin.", "search": "The film's atoms were placed at random and heated to 5250 K between frozen leads, at a chosen density, on the learned potential PET-MAD-XS. It was cooled at once or within up to 7 ps (with every mass set to 40 u), and then briefly warmed to 700 K with the leads and its thickness free. Of 45 such quenches, PET-MAD picked the lowest that kept both leads whole and were nowhere much ordered, or else the least ordered. r²SCAN relaxed 3, which can order one further, and its lowest is given. So they're small samples of a very fast quench, chosen against order, and neither the film's lowest form nor a deposited film.", "resistance": "Landauer transmission at zero bias between two semi-infinite perfect crystals, from plane-wave PAW DFT in our DFT code, in r²SCAN, PBEsol and LAK (the meta-GGA of Lebeda, Aschebrock and Kümmel), all on one structure. The junction's potential comes from a slab of 384 atoms, with about 15 Å or more of each crystal, k-points that span 38 Å or more, a Gaussian smearing of 0.1 eV and no search for lower electronic states. Each crystal's potential comes from a bulk run of its own. The plane waves fade out smoothly around 510 eV in r²SCAN, 480 eV in PBEsol and 570 eV in LAK. The conductance per area, G, is averaged over the electrons' energies at 300 K, with the atoms at rest, and is summed over 58 inequivalent k-points in r²SCAN, on a fixed mesh of 14×8. With G₁ and G₂ the perfect crystals' ballistic conductances, the specific resistance is 1/G − (1/G₁ + 1/G₂)/2, a formula that takes the arriving electrons' directions to be randomised. 1 fΩ m² is 10⁻¹⁵ Ω m².", "adhesion": "The stack is parted at the weakest rigid cut that was found, which may run through the film, along one of its faces or just inside a lead. The rigid work of separation leaves each half's atoms as they were. The potentials ranked 87 partings, and r²SCAN their best 2. The relaxed work is the same cut's, and is lowered by any energy that the quenched film frees by rearranging, so that cut or another may relax to much less. The whole film is also parted rigidly from each lead, which strips off any of its light atoms that have bonded to that lead, and can leave one with no neighbour. Each half keeps the stack's plane lattice, and for the relaxed work was shaken and relaxed by r²SCAN, with no search for reconstructions. The energies are single points with 20 k-points and 0.15 eV of smearing, extrapolated to none, each with a search for lower electronic states, which tries other magnetic orders in r²SCAN only. PBEsol and RPBE use r²SCAN's structures, scaled evenly to their own mean volume of the two leads."}, "checks_and_errors": {"resistance": "This method missed its lab check. On sharp joins of 27 pairs of elemental metals, the main method differed from the resistances measured in cold, mostly sputtered multilayers by a factor of 1.8 on average, with 16 too high, and several off by over threefold. A magnet counted by a quarter of the sum of its two spins' resistances. Without the 4 pairs that mix most in those samples the mean factor was 1.6. Where two pairs' measurements differ by over 75%, it ordered them rightly 83% of the time. Through a layer of h-BN it was many orders of magnitude under the one measurement, whose transferred sheet may not have been in clean contact. We found no usable measurement for a conducting liner, a residue or a compound's join. As a second code, SIESTA with TBtrans repeated 88 of our smaller junctions in PBEsol, on the same structures and by the same formula. Of those, 53 had a liner or residue, and 81 were drawn at random. It gave no result on 2 more. It hadn't finished 2 more. Our DFT code's whole resistance differed from SIESTA's by a median 1.9%, and by at most 17%.", "adhesion": "Works of adhesion missed our lab check, on 12 similar pairs, nearly all with Cu. Clean cells at 0 K differed from the measurements, most of which were made hot, by 99% of their size on average (10 too high).", "our_tests_of_these_stacks": "In 12 stacks without a quenched film, longer leads with refined k-points moved the resistance by under 4%, but by 9% through graphene, and in eight denser k-points moved the work by under 1%. The other samples show how much the arrangement matters. No wider repeat or slower quench was tried.", "limits": "Each sample is one small periodic patch, whose atoms are at rest. Semilocal functionals can make an oxide or a nitride conduct too well."}, "layers_in_r²SCAN": {"lower NiSi": {"crystal": "MnP type", "axes_of_its_indices_A": [5.1, 3.3, 5.6], "surface_cells": 3, "principal_strains_in_the_plane_percent": [0.0, 0.0], "strain_along_the_normal_percent": 0.0}, "TaN": {"atoms": {"Ta": 36, "N": 36}, "atoms_per_nm2": 84.3, "range_of_their_heights_A": 9.12}, "upper NiSi": {"crystal": "MnP type", "axes_of_its_indices_A": [5.1, 3.3, 5.6], "surface_cells": 3, "principal_strains_in_the_plane_percent": [0.0, 0.0], "strain_along_the_normal_percent": 0.0, "least_angle_between_its_closest_rows_and_those_of_the_crystal_below_deg": 0}}, "resistance": {"by_method": {"r²SCAN": {"specific_resistance_fOhm_m2": 5.51, "conductance_per_fOhm_m2": 0.1374, "perfect_crystal's_ballistic_conductance_per_fOhm_m2": 0.567, "percent_of_channels_reflected": 75.8, "change_in_the_resistance_on_every_other_k_point_percent": 2.1}, "PBEsol": {"specific_resistance_fOhm_m2": 5.12, "conductance_per_fOhm_m2": 0.1459, "perfect_crystal's_ballistic_conductance_per_fOhm_m2": 0.576, "percent_of_channels_reflected": 74.7, "change_in_the_resistance_on_every_other_k_point_percent": 2.5}, "LAK": {"specific_resistance_fOhm_m2": 5.85, "conductance_per_fOhm_m2": 0.1311, "perfect_crystal's_ballistic_conductance_per_fOhm_m2": 0.563, "percent_of_channels_reflected": 76.7, "change_in_the_resistance_on_every_other_k_point_percent": 1.8}}, "range_across_methods_as_percent_of_their_mean": 13.3, "what_it_adds_to_a_via_of_10_by_10_nm_in_r²SCAN_ohm": 55.1}, "adhesion": {"the weakest cut": {"rigid_work_of_separation_J_m2": {"r²SCAN": 3.51, "PBEsol": 3.67, "RPBE": 2.87}, "relaxed_work_of_separation_J_m2": {"r²SCAN": 2.53, "PBEsol": 2.73, "RPBE": 1.86}, "where": "The cut parts the whole film cleanly from the upper lead.", "work_functions_of_the_relaxed_faces_in_r²SCAN_eV": {"lower half": 3.76, "upper half": 4.84}}, "lower NiSi | TaN": {"rigid_work_of_parting_the_whole_film_from_that_lead_J_m2": {"r²SCAN": 4.11, "PBEsol": 4.3, "RPBE": 3.48}}, "TaN | upper NiSi": {"rigid_work_of_parting_the_whole_film_from_that_lead_J_m2": {"r²SCAN": 3.51, "PBEsol": 3.67, "RPBE": 2.87}}}, "other_samples": [{"r²SCAN_energy_over_the_given_form_J_m2": 0.17, "r²SCAN_specific_resistance_fOhm_m2": 5.63, "r²SCAN_rigid_work_of_separation_J_m2": 3.32, "r²SCAN_relaxed_work_of_separation_J_m2": 2.75, "notes": ["The film is disordered, apart from any layering.", "The cut parts the whole film cleanly from the upper lead.", "As the halves relaxed, 2 of the film's 72 atoms moved by over 0.5 Å, and the furthest went 0.9 Å."]}, {"r²SCAN_energy_over_the_given_form_J_m2": 0.294, "r²SCAN_specific_resistance_fOhm_m2": 5.42, "r²SCAN_rigid_work_of_separation_J_m2": 3.96, "r²SCAN_relaxed_work_of_separation_J_m2": 3.2, "notes": ["The film is disordered, apart from any layering.", "The cut leaves the film whole, and tears 2 Ni + 2 Si from the lower lead.", "As the halves relaxed, 1 of the film's 72 atoms moved by over 0.5 Å, and the furthest went 0.7 Å.", "On parting, 1 Si of the leads moved by over 1 Å (up to 1.1), and the relaxed work includes whatever that rebuilding gains."]}], "with_copper_for_comparison": {"Cu(111) | about 10 Å of melt-quenched TaN | Cu(111)": {"specific_resistance_fOhm_m2": {"r²SCAN": 3.24, "PBEsol": 3.06, "LAK": 3.36}, "rigid_work_of_separation_J_m2": {"r²SCAN": 2.69, "PBEsol": 2.88, "RPBE": 2.06}, "notes": ["The cut parts the whole film cleanly from the upper lead."]}}, "bonds_and_charges_in_r²SCAN": {"TaN": {"its_atoms": {"N": {"atoms": 36, "mean_bader_charge_e": -1.69}, "Ta": {"atoms": 36, "mean_bader_charge_e": 1.8}}, "their_neighbours": {"N-N": {"shortest_A": 2.5}, "N-Si": {"shortest_A": 1.74, "within_2.18_A": {"for_each_atom": 0.1, "mean_A": 1.79}}, "N-Ni": {"shortest_A": 1.96, "within_2.41_A": {"for_each_atom": 0.1, "mean_A": 1.97}}, "N-Ta": {"shortest_A": 1.98, "within_2.59_A": {"for_each_atom": 4.4, "mean_A": 2.15}}, "Ta-N": {"shortest_A": 1.98, "within_2.59_A": {"for_each_atom": 4.4, "mean_A": 2.15}}, "Ta-Si": {"shortest_A": 2.53, "within_3.07_A": {"for_each_atom": 0.6, "mean_A": 2.8}}, "Ta-Ni": {"shortest_A": 2.48, "within_3.3_A": {"for_each_atom": 0.9, "mean_A": 2.87}}, "Ta-Ta": {"shortest_A": 2.73, "within_3.48_A": {"for_each_atom": 7.3, "mean_A": 3.11}}}, "the_leads'_atoms_that_it_touches_beyond_that_range": {"Si": {"atoms": 12, "mean_bader_charge_e": 0.33}, "Ni": {"atoms": 14, "mean_bader_charge_e": -0.67}}}, "the leads' deeper relaxed planes": {"lower NiSi": {"Si": {"atoms": 18, "mean_bader_charge_e": 0.56}, "Ni": {"atoms": 17, "mean_bader_charge_e": -0.54}}, "upper NiSi": {"Ni": {"atoms": 17, "mean_bader_charge_e": -0.54}, "Si": {"atoms": 18, "mean_bader_charge_e": 0.54}}}, "net_bader_charge_e_per_nm2": {"lower NiSi": -3.6, "TaN": 4.5, "upper NiSi": -0.9}}, "notes": ["The film is disordered, apart from any layering: in its most ordered slice of 16 heavy atoms, the strongest Bragg peak off the normal has 0.75 of a lattice's amplitude, against 0.71 for random places.", "Of its 36 N atoms, the lower lead bonds to 1 and the upper to 4.", "As the halves relaxed, 4 of the film's 72 atoms moved by over 0.5 Å, and the furthest went 1.2 Å.", "r²SCAN found moments of up to 0.6 μB in the rigid lower half, counting the slab's far faces.", "RPBE found moments of up to 0.5 μB in the rigid lower half, counting the slab's far faces."], "structure": {"about": "The relaxed slab. Its first 36 atoms and its next 36 are perfect crystal, which the lower and the upper lead continue.", "cell_A": [[7.5598, 0.0, 0.0], [-2.807, 11.2978, 0.0], [0.0, 0.0, 46.0]], "atoms_A": [["Si", 5.684, 3.922, 9.844], ["Si", 2.228, 7.688, 9.844], ["Si", 1.579, 0.156, 9.844], ["Si", 6.043, 0.783, 9.844], ["Si", 2.587, 4.549, 9.844], ["Si", -0.868, 8.315, 9.844], ["Ni", 2.607, 2.285, 9.844], ["Ni", -0.849, 6.051, 9.844], ["Ni", 3.255, 9.817, 9.844], ["Ni", 1.026, 11.24, 9.844], ["Ni", 0.377, 3.708, 9.844], ["Ni", 4.482, 7.474, 9.844], ["Si", 4.124, 1.502, 8.172], ["Si", 0.668, 5.268, 8.172], ["Si", 4.772, 9.034, 8.172], ["Si", 1.676, 9.662, 8.172], ["Si", 1.027, 2.13, 8.172], ["Si", 5.132, 5.896, 8.172], ["Ni", 6.333, 2.343, 8.172], ["Ni", 2.878, 6.109, 8.172], ["Ni", -0.578, 9.875, 8.172], ["Ni", 0.0, 0.0, 8.172], ["Ni", 4.104, 3.766, 8.172], ["Ni", 0.649, 7.532, 8.172], ["Si", 5.684, 3.922, 6.5], ["Si", 2.228, 7.688, 6.5], ["Si", 1.579, 0.156, 6.5], ["Si", 6.043, 0.783, 6.5], ["Si", 2.587, 4.549, 6.5], ["Si", -0.868, 8.315, 6.5], ["Ni", 2.607, 2.285, 6.5], ["Ni", -0.849, 6.051, 6.5], ["Ni", 3.255, 9.817, 6.5], ["Ni", 1.026, 11.24, 6.5], ["Ni", 0.377, 3.708, 6.5], ["Ni", 4.482, 7.474, 6.5], ["Ni", 3.686, 3.856, 35.272], ["Ni", 0.23, 7.622, 35.272], ["Ni", 7.141, 0.09, 35.272], ["Ni", 2.459, 6.199, 35.272], ["Ni", -0.996, 9.965, 35.272], ["Ni", 5.915, 2.434, 35.272], ["Si", 0.609, 2.22, 35.272], ["Si", 4.713, 5.986, 35.272], ["Si", 1.258, 9.752, 35.272], ["Si", 0.25, 5.359, 35.272], ["Si", 4.354, 9.125, 35.272], ["Si", 3.705, 1.593, 35.272], ["Ni", -0.041, 3.799, 36.944], ["Ni", 4.063, 7.564, 36.944], ["Ni", 3.415, 0.033, 36.944], ["Ni", -1.267, 6.142, 36.944], ["Ni", 2.837, 9.908, 36.944], ["Ni", 2.188, 2.376, 36.944], ["Si", 2.169, 4.639, 36.944], ["Si", -1.287, 8.405, 36.944], ["Si", 5.624, 0.873, 36.944], ["Si", 1.81, 7.778, 36.944], ["Si", 1.161, 0.246, 36.944], ["Si", 5.265, 4.012, 36.944], ["Ni", 3.686, 3.856, 38.616], ["Ni", 0.23, 7.622, 38.616], ["Ni", 7.141, 0.09, 38.616], ["Ni", 2.459, 6.199, 38.616], ["Ni", -0.996, 9.965, 38.616], ["Ni", 5.915, 2.434, 38.616], ["Si", 0.609, 2.22, 38.616], ["Si", 4.713, 5.986, 38.616], ["Si", 1.258, 9.752, 38.616], ["Si", 0.25, 5.359, 38.616], ["Si", 4.354, 9.125, 38.616], ["Si", 3.705, 1.593, 38.616], ["Si", 6.121, 3.697, 16.356], ["Si", 2.287, 7.95, 16.514], ["Si", 1.698, 0.201, 16.454], ["Si", 5.961, 0.969, 16.457], ["Si", 3.074, 4.51, 16.583], ["Si", -1.02, 8.069, 16.691], ["Ni", 2.679, 2.292, 16.156], ["Ni", -0.793, 5.87, 16.449], ["Ni", 3.196, 9.998, 16.622], ["Ni", 3.926, 0.054, 16.374], ["Ni", 0.888, 4.043, 16.904], ["Ni", 4.43, 7.448, 16.218], ["Si", 4.194, 1.481, 14.683], ["Si", 0.764, 5.22, 14.897], ["Si", 4.713, 9.217, 14.93], ["Si", 1.693, 9.703, 14.858], ["Si", 0.86, 2.486, 14.981], ["Si", 5.19, 5.794, 14.849], ["Ni", 6.296, 2.329, 14.524], ["Ni", 2.905, 6.088, 14.872], ["Ni", -0.578, 9.836, 15.015], ["Ni", 0.007, 0.127, 14.934], ["Ni", 4.19, 3.751, 14.722], ["Ni", 0.672, 7.518, 14.9], ["Si", 5.722, 3.998, 13.067], ["Si", 2.23, 7.661, 13.222], ["Si", 1.542, 0.132, 13.226], ["Si", 6.03, 0.686, 13.069], ["Si", 2.592, 4.56, 13.18], ["Si", -0.832, 8.353, 13.264], ["Ni", 2.557, 2.268, 13.261], ["Ni", -0.802, 6.078, 13.187], ["Ni", 3.246, 9.775, 13.126], ["Ni", 0.983, 11.175, 13.121], ["Ni", 0.406, 3.742, 13.091], ["Ni", 4.515, 7.517, 13.328], ["Si", 4.078, 1.523, 11.521], ["Si", 0.689, 5.303, 11.481], ["Si", 4.794, 8.986, 11.548], ["Si", 1.655, 9.636, 11.481], ["Si", 1.041, 2.095, 11.535], ["Si", 5.139, 5.971, 11.54], ["Ni", 6.335, 2.34, 11.505], ["Ni", 2.888, 6.13, 11.514], ["Ni", -0.596, 9.863, 11.515], ["Ni", -2.803, 11.262, 11.48], ["Ni", 4.095, 3.79, 11.489], ["Ni", 0.647, 7.544, 11.532], ["Ni", 3.696, 3.847, 28.613], ["Ni", 0.233, 7.736, 28.741], ["Ni", 7.074, 0.128, 28.602], ["Ni", 2.493, 6.241, 28.657], ["Ni", -1.127, 9.962, 28.451], ["Ni", 5.902, 2.355, 28.651], ["Si", 0.588, 2.122, 28.44], ["Si", 4.678, 5.911, 28.877], ["Si", 1.228, 9.745, 28.807], ["Si", 0.354, 5.522, 28.807], ["Si", 4.238, 9.185, 28.561], ["Si", 3.756, 1.638, 28.567], ["Ni", -0.02, 3.743, 30.219], ["Ni", 4.073, 7.586, 30.3], ["Ni", 3.374, 0.061, 30.251], ["Ni", -1.248, 6.193, 30.405], ["Ni", 2.853, 9.916, 30.403], ["Ni", 2.185, 2.322, 30.194], ["Si", 2.183, 4.598, 30.214], ["Si", -1.331, 8.47, 30.205], ["Si", 5.622, 0.838, 30.269], ["Si", 1.833, 7.78, 30.306], ["Si", 1.117, 0.22, 30.178], ["Si", 5.306, 3.973, 30.24], ["Ni", 3.684, 3.861, 31.911], ["Ni", 0.231, 7.623, 31.981], ["Ni", 7.153, 0.103, 31.95], ["Ni", 2.451, 6.186, 31.961], ["Ni", -1.017, 9.986, 31.94], ["Ni", 5.912, 2.425, 31.929], ["Si", 0.627, 2.213, 31.901], ["Si", 4.688, 5.977, 31.974], ["Si", 1.215, 9.753, 31.963], ["Si", 0.28, 5.322, 31.918], ["Si", 4.387, 9.124, 31.968], ["Si", 3.689, 1.596, 31.925], ["Ni", -0.032, 3.785, 33.604], ["Ni", 4.061, 7.559, 33.623], ["Ni", 3.41, 0.037, 33.611], ["Ni", -1.261, 6.129, 33.59], ["Ni", 2.835, 9.912, 33.597], ["Ni", 2.193, 2.372, 33.601], ["Si", 2.167, 4.625, 33.609], ["Si", -1.29, 8.404, 33.61], ["Si", 5.619, 0.88, 33.598], ["Si", 1.811, 7.783, 33.615], ["Si", 1.161, 0.259, 33.609], ["Si", 5.267, 3.998, 33.597], ["N", 3.463, 5.462, 24.127], ["Ta", 3.577, 7.21, 20.633], ["Ta", -0.393, 2.245, 21.213], ["N", 4.399, 10.733, 23.716], ["Ta", 1.976, 3.524, 22.331], ["Ta", 2.894, 9.353, 24.034], ["N", 2.768, 5.358, 21.372], ["N", 0.728, 8.345, 19.629], ["N", 3.568, 1.086, 26.872], ["N", 0.812, 11.035, 19.72], ["Ta", 2.009, 6.506, 23.046], ["N", 2.404, 6.324, 26.682], ["N", 1.688, 1.494, 21.743], ["Ta", 3.654, 1.592, 20.835], ["N", 7.067, 0.215, 21.1], ["Ta", 0.888, 1.862, 18.251], ["Ta", 0.485, 10.469, 26.374], ["Ta", 2.421, 4.369, 19.371], ["N", 0.392, 1.377, 25.43], ["N", 5.451, 1.669, 24.431], ["Ta", -0.407, 5.304, 21.765], ["Ta", 0.839, 6.813, 18.359], ["Ta", -0.729, 4.217, 18.94], ["N", 6.561, 2.144, 19.156], ["N", -0.823, 6.161, 19.542], ["N", -0.879, 10.281, 24.917], ["Ta", -1.588, 7.757, 26.532], ["N", 5.371, 5.991, 27.279], ["Ta", 5.677, 0.529, 22.72], ["N", 2.643, 2.272, 19.107], ["Ta", 3.856, 5.086, 26.162], ["N", 1.319, 10.223, 23.103], ["N", 2.477, 2.433, 24.167], ["Ta", 4.576, 4.326, 21.282], ["Ta", -0.115, 8.803, 23.517], ["Ta", 1.398, 9.66, 21.079], ["Ta", -0.393, 3.159, 24.415], ["Ta", 4.755, 10.431, 26.019], ["N", 6.08, 3.737, 22.608], ["Ta", 4.844, 6.243, 18.409], ["N", 2.52, 10.39, 25.913], ["Ta", 4.305, 3.29, 23.981], ["N", 1.564, 7.86, 24.617], ["N", 4.674, 4.326, 19.287], ["Ta", 0.266, 9.743, 18.165], ["N", 4.258, 8.345, 25.416], ["Ta", 2.414, 8.33, 26.768], ["N", 0.36, 8.024, 26.805], ["Ta", 4.567, 9.584, 21.804], ["N", -1.477, 10.941, 18.163], ["Ta", 4.68, 9.283, 18.567], ["Ta", -1.098, 7.872, 20.62], ["Ta", 5.696, 1.17, 26.335], ["N", 2.744, 6.443, 18.863], ["N", -0.823, 9.792, 21.751], ["Ta", 1.317, 0.696, 23.738], ["N", 5.62, 4.288, 25.293], ["Ta", -0.959, 4.176, 27.117], ["Ta", 5.753, 0.192, 19.475], ["N", 3.231, 9.281, 20.091], ["Ta", 2.106, 2.557, 26.194], ["N", 0.72, 4.871, 23.51], ["N", 5.347, 6.33, 21.826], ["Ta", 4.533, 2.565, 18.189], ["N", 3.427, 7.991, 22.572], ["N", 0.316, 7.288, 22.098], ["N", -0.965, 7.165, 24.679], ["Ta", 4.835, 6.933, 23.773], ["N", 0.723, 3.982, 20.591], ["N", 0.763, 4.087, 25.987], ["Ta", -1.334, 11.205, 20.268], ["Ta", 0.722, 6.135, 25.501]]}, "run_times": ["r²SCAN relaxation of a bulk crystal, in our DFT code (8 atoms): 35 s on 8 vCPUs (AMD EPYC).", "r²SCAN relaxation of the bulk crystals on their common plane lattice, in our DFT code (8 atoms): 36 s on 16 vCPUs (AMD EPYC).", "melting and quenching of the film with the learned potentials PET-MAD-XS and PET-MAD (240 atoms): 2,601 s on 16 vCPUs (AMD EPYC).", "r²SCAN relaxation of the stack, in our DFT code, 3 runs (240 atoms): 93 to 98 s each on one H200.", "r²SCAN single point, in our DFT code, 25 runs (60 to 240 atoms): 28 to 467 s each on one H200.", "search for the weakest rigid cut with the learned potentials PET-MAD-XS and PET-MAD, 3 runs (240 atoms): 165 to 339 s each on 16 vCPUs (AMD EPYC).", "r²SCAN relaxation of one of the parted halves, in our DFT code, 6 runs (80 to 160 atoms): 13 to 56 s each on one H200.", "PBEsol relaxation of a bulk crystal, in our DFT code (8 atoms): 32 s on 16 vCPUs (AMD EPYC).", "PBEsol single point, in our DFT code, 7 runs (84 to 240 atoms): 22 to 94 s each on one H200.", "RPBE relaxation of a bulk crystal, in our DFT code (8 atoms): 27 s on 16 vCPUs (AMD EPYC).", "RPBE single point, in our DFT code, 7 runs (84 to 240 atoms): 20 to 100 s each on one H200.", "r²SCAN transmission in our DFT code, 3 runs (384 atoms): 173 to 210 s each on one H200.", "PBEsol transmission in our DFT code (384 atoms): 142 s on one H200.", "LAK transmission in our DFT code (384 atoms): 327 s on one H200."]}